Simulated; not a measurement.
{"formula": "Y2S3", "space_group": "P2_1/m", "property": "relaxed structure and ground state", "method": {"name": "r²SCAN+D4", "program": "dft", "in_general": "The crystal is relaxed with density functional theory in a plane-wave PAW code, using r²SCAN+D4, with spin. That is r²SCAN, a meta-GGA functional, with the D4 correction for dispersion forces. DFT starts from a learned potential's guess (PET-MAD or PET-OMat) where that lies near the starting structure, and from the starting structure too where the guess goes far. A few collinear magnetic orders are tried wherever a moment survives, and the relaxation keeps the starting symmetry unless such an order lowers it. All this is at 0 K, for perfectly ordered crystals, without zero-point energy, spin–orbit coupling or a Hubbard U. D4 adds an attraction between pairs of atoms, whose strength goes by their elements, their numbers of neighbours and their estimated charges, and a term for triples. For many elements the pairs' strength can change abruptly with the number of neighbours, which put steps of up to 40 meV per atom in the energies of their measured crystals as we scaled the cells. Such steps turned up with Be, Na, Mg, K, Ca, Cr, Mn, Fe, Co, Ni, Rb, Sr, Tc, Ru, Pd, In, Sn, Cs, Ba, Eu, Re, Os, Tl and Pb, though seldom with some of them. Smaller ones, of up to about 7 meV per atom, also turned up with some of the other elements, most often Mo and W."}, "values": {"volume_Å3_per_atom": 23.69, "density_g_per_cm3": 3.84, "formation_energy_eV_per_atom": -2.422, "band_gap_eV": 1.85, "least_direct_gap_eV": 1.85, "magnetic_order": "none"}, "structure": {"cell": {"a": 10.173, "b": 4.019, "c": 17.582, "beta": 98.64}, "sites": [["Y", "2e", 0.0135, 0.25, 0.1014], ["Y", "2e", 0.3111, 0.25, 0.4796], ["Y", "2e", 0.3124, 0.25, 0.7797], ["Y", "2e", 0.3756, 0.25, 0.0699], ["Y", "2e", 0.67, 0.25, 0.7187], ["Y", "2e", 0.951, 0.25, 0.3851], ["S", "2e", 0.1325, 0.25, 0.9683], ["S", "2e", 0.1809, 0.25, 0.3177], ["S", "2e", 0.2314, 0.25, 0.6271], ["S", "2e", 0.4479, 0.25, 0.9248], ["S", "2e", 0.4931, 0.25, 0.2321], ["S", "2e", 0.5487, 0.25, 0.5759], ["S", "2e", 0.7893, 0.25, 0.8691], ["S", "2e", 0.8624, 0.25, 0.218], ["S", "2e", 0.8845, 0.25, 0.533]], "relaxed_in": "r²SCAN+D4", "starting_structure": "a measured one from the Crystallography Open Database", "before_relaxation": {"space_group": "P2_1/m", "cell": {"a": 10.174, "b": 4.011, "c": 17.523, "beta": 98.6}, "sites": [["Y", "2e", 0.0132, 0.25, 0.102], ["Y", "2e", 0.3111, 0.25, 0.4797], ["Y", "2e", 0.3131, 0.25, 0.7798], ["Y", "2e", 0.375, 0.25, 0.0699], ["Y", "2e", 0.6711, 0.25, 0.719], ["Y", "2e", 0.9507, 0.25, 0.3847], ["S", "2e", 0.1337, 0.25, 0.9683], ["S", "2e", 0.1794, 0.25, 0.3155], ["S", "2e", 0.2326, 0.25, 0.6269], ["S", "2e", 0.4486, 0.25, 0.9243], ["S", "2e", 0.4923, 0.25, 0.232], ["S", "2e", 0.5495, 0.25, 0.5758], ["S", "2e", 0.7891, 0.25, 0.8698], ["S", "2e", 0.8629, 0.25, 0.2183], ["S", "2e", 0.8847, 0.25, 0.5333]]}}, "measured": ["Measured at 293 K: a = 10.174 Å, b = 4.011 Å, c = 17.523 Å and β = 98.60° (European Journal of Solid State and Inorganic Chemistry 29, 1015, 1992; COD 4030479). The relaxed volume is 0.5% larger. In the measured cell, the relaxed fractional coordinates put every atom within 0.04 Å of its measured place."], "notes_on_the_results": {"notes": ["Relaxed Y₂S₃: space group P2_1/m, 30 atoms in the primitive cell, 23.69 Å³ per atom, 3.84 g/cm³", "Neighbours: Y1 and Y3 have 6 S at 2.68 to 2.85 Å [YS₆ octahedron, angles 77 to 109°]. Y2, Y4 and Y6 have 7 S at 2.69 to 2.95 Å. Y5 has 6 S at 2.63 to 2.82 Å [YS₆ octahedron, angles 84 to 98°]. S1, S2, S3 and S8 have 4 Y at 2.65 to 2.95 Å. S4 and S6 have 4 Y at 2.63 to 2.76 Å. S5 and S7 have 5 Y at 2.74 to 2.92 Å. S9 has 5 Y (1 at 2.78, 2 at 2.81 and 2 at 2.86 Å). The shortest Y–Y distance is 3.79 Å.", "Formation energy: −2.422 eV per atom, from hcp Y (space group P6_3/mmc, ferromagnetic in r²SCAN+D4, unlike the real metal; the moments lower it by about 40 meV per atom) and orthorhombic S₈ (space group Fddd).", "Magnetism: no moments survive from a start with parallel spins.", "Band gap (r²SCAN+D4): 1.85 eV, direct, at Γ."]}, "run_times": {"this_calculation": ["r²SCAN+D4 single point, 2 runs (30 atoms): 13 s (16 k-points, spin-polarised) and 17 s (60 k-points) on 16 vCPUs (AMD EPYC).", "r²SCAN+D4 relaxation (30 atoms, 16 k-points, 5 steps): 11 s on 16 vCPUs (AMD EPYC).", "r²SCAN+D4 single point with band energies, 2 runs (30 atoms, 16 k-points): 6 s (bands at 5 k-points) and 17 s (bands at 52 k-points) on 16 vCPUs (AMD EPYC).", "Together these used 17 vCPU-minutes."]}}